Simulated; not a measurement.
{"formula": "NiPt3", "space_group": "P6_3/mmc", "property": "surface energy and work function", "of": {"face": "(1 0 -1 0)", "termination": "NiPt, with 2 Pt at 0.77 Å beneath it as cut"}, "method": {"name": "r²SCAN on a slab", "program": "dft", "known_error": "In our r²SCAN tests on four faces of Fe and Ni, work functions were 0.25 to 1.0 eV too low, and Fe's mean surface energy matched measurement; other magnets' are untested."}, "notes": ["The slab was started in the crystal's magnetic order, and no other was tried at the face.", "The surface stress is rough: in our test on one face of a metal, it went from 0.8 to 1.9 N/m with the mesh and the thickness.", "The moments are sizes, for each element's outermost atoms, however deep those lie. Each is within a sphere whose radius is about 0.4 of its atom's shortest bond, so a change in that bond at the face changes the value by that alone.", "The cut breaks 32.4 Ni–Pt (2.69 to 2.75 Å) and 16.2 Pt–Pt (2.69 Å) bonds per nm², for the two new faces together.", "The slab is bare and stoichiometric. A learned potential (PET-OMat) chose its cut and starting positions, from which r²SCAN relaxed it. A reconstruction may have been missed, and no other thickness was tried.", "The values leave out spin–orbit coupling.", "The remaining notes are on the crystal's structure and ground state.", "r²SCAN can give a metal moments that are too large, or that the real one lacks, and can choose the wrong order."], "caution": "The crystal's structure or ground state is in some doubt; see the notes after the results.", "values": {"surface_energy_J_per_m2": 1.66, "work_function_eV": 5.3, "tensile_surface_stress_averaged_over_directions_N_per_m": 2.6, "outer_atoms_move_out_from_slab_middle_A": {"Ni": -0.26, "Pt": -0.2}, "moment_within_spheres_of_topmost_atoms_μB": {"Ni": 1.1}, "their_moment_within_spheres_in_the_crystal_μB": {"Ni": 1.15}}, "structure": {"cell": {"a": 5.412, "c": 4.557}, "sites": [["Ni", "2c", "1/3", "2/3", 0.25], ["Pt", "6h", 0.8325, 0.665, 0.25]], "relaxed_in": "r²SCAN", "starting_structure": "a calculated one from the Alexandria database", "slab": {"atoms": 32, "thickness_A": 18.7, "surface_cell": {"a": 4.56, "b": 5.43, "gamma": 90.0}}}, "ground_state": {"method": "r²SCAN", "program": "dft", "energy_above_hull_meV_per_atom": 81, "magnetic_order": "antiferromagnetic"}, "notes_on_the_results": {"notes": ["Another cut of this face gives 1.6 J/m².", "The remaining notes are on the crystal's structure and ground state.", "Another structure of this formula, one built by analogy with a form of CoPt₃, in space group R-3m, lies 78 meV per atom below the crystal.", "In its magnetic order, a distortion strains the crystal by up to 0.2%, which is averaged out in the structure that is given."]}, "run_times": {"this_property": ["The learned potential PET-OMat, first guess at the structure, which DFT may not use (16 atoms): 8 s on 4 vCPUs (AMD EPYC).", "The learned potential PET-OMat, screening and relaxations of candidate slabs, 3 runs (at most 96 atoms): from 63 s (1 face) to 3.3 min (9 faces) on 16 vCPUs, summing to 6.1 min.", "r²SCAN relaxation in a fixed cell, 4 runs (spin-polarised, cell with vacuum): from 83 s (32 atoms, 56 k-points, 6 steps) to 6.5 min (64 atoms, 24 k-points, 6 steps) on 16 vCPUs, summing to 12 min.", "r²SCAN single point, 7 runs (spin-polarised): from 42 s (16 atoms, 900 k-points) to 4.2 min (64 atoms, 48 k-points, cell with vacuum) on 16 vCPUs (AMD EPYC), summing to 13 min.", "Together these used 8.5 vCPU-hours.", "These runs were for 4 cuts of its faces together."]}}